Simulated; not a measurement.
{"series": "The ions of Ta(NtBu)Hₙ, in the gas", "what_changes": "the number of H ligands, n", "about": "These values are gathered from the members' own records, and the series may have further members that aren't given here. A pair of members is compared in the methods that have both. The methods disagree on it if two put it in opposite orders, each by more than any stated margin, and it's otherwise too close to tell if one is within that margin. Signs are counted likewise. A percentage is null where the mean size is within the margin. Agreement between methods doesn't show that they're right.", "quantities": [{"quantity": "the vertical ionisation energy, in eV", "methods_and_checks": ["Single points in PySCF, in a triple-zeta basis with diffuse functions (quadruple zeta for CCSD(T)), on ωB97X-D3(BJ) structures, with a shared spin–orbit shift and, unless the value is vertical, zero-point energy. A member may never have been made. The check that follows covers only the members that are marked as within it. On 24 measured vertical ionisation energies of transition metals' compounds (d⁰ and d¹⁰ halides and oxides, metallocenes and two carbonyls), ωB97M-V is off by a mean of 0.22 eV (2.3%), which passes the limit of 5% that was set beforehand, as do its trends."], "members": [{"member": "Ta(NtBu)", "note": "In ωB97M-V, Ta(NtBu)⁺ at the neutral's structure is a mixture of spins (⟨S²⟩ is 0.65, against 0.00 for a pure singlet), and no energy is corrected for that.", "ωB97M-V": 6.89, "PBE0-D3(BJ)": 6.73, "r²SCAN-D4": 6.6, "B2GP-PLYP-D3(BJ)": 6.73, "CCSD(T)": 6.92}, {"member": "Ta(NtBu)H", "note": "The methods disagree on the spin of Ta(NtBu)H: the triplet is lower in PBE0-D3(BJ), by up to 0.04 eV. The relaxed Ta(NtBu)H is taken as the singlet in every method. In ωB97M-V, Ta(NtBu)H is a mixture of spins (⟨S²⟩ is 0.61, against 0.00 for a pure singlet), and no energy is corrected for that. Its own record has more doubts.", "ωB97M-V": 6.67, "PBE0-D3(BJ)": 6.58, "r²SCAN-D4": 6.62, "B2GP-PLYP-D3(BJ)": 6.48, "CCSD(T)": 6.6}, {"member": "Ta(NtBu)H2", "ωB97M-V": 7.36, "PBE0-D3(BJ)": 7.32, "r²SCAN-D4": 7.38, "B2GP-PLYP-D3(BJ)": 7.19, "CCSD(T)": 7.25}, {"member": "Ta(NtBu)H3", "ωB97M-V": 9.54, "PBE0-D3(BJ)": 9.37, "r²SCAN-D4": 9.28, "B2GP-PLYP-D3(BJ)": 9.82, "CCSD(T)": 9.83}], "agreement": {"margin": 0.05, "all methods": {"on_each_member's_sign": {"agree": 4, "disagree": 0}, "on_each_pair's_order": {"agree": 5, "disagree": 0, "too_close_to_tell": 1}}, "PBE0-D3(BJ) against ωB97M-V": {"on_each_member's_sign": {"agree": 4, "disagree": 0}, "on_each_pair's_order": {"agree": 6, "disagree": 0}, "mean_difference": -0.115, "mean_absolute_difference_as_percent_of_the_mean_size": 1.5, "mean_absolute_difference_in_changes_between_members_as_percent_of_their_mean_size": 5.1}, "r²SCAN-D4 against ωB97M-V": {"on_each_member's_sign": {"agree": 4, "disagree": 0}, "on_each_pair's_order": {"agree": 5, "disagree": 0, "too_close_to_tell": 1}, "mean_difference": -0.145, "mean_absolute_difference_as_percent_of_the_mean_size": 2.0, "mean_absolute_difference_in_changes_between_members_as_percent_of_their_mean_size": 12.6}, "B2GP-PLYP-D3(BJ) against ωB97M-V": {"on_each_member's_sign": {"agree": 4, "disagree": 0}, "on_each_pair's_order": {"agree": 6, "disagree": 0}, "mean_difference": -0.06, "mean_absolute_difference_as_percent_of_the_mean_size": 2.6, "mean_absolute_difference_in_changes_between_members_as_percent_of_their_mean_size": 15.6}, "CCSD(T) against ωB97M-V": {"on_each_member's_sign": {"agree": 4, "disagree": 0}, "on_each_pair's_order": {"agree": 6, "disagree": 0}, "mean_difference": 0.035, "mean_absolute_difference_as_percent_of_the_mean_size": 1.6, "mean_absolute_difference_in_changes_between_members_as_percent_of_their_mean_size": 14.3}}}, {"quantity": "the adiabatic ionisation energy, in eV", "methods_and_checks": ["Single points in PySCF, in a triple-zeta basis with diffuse functions (quadruple zeta for CCSD(T)), on ωB97X-D3(BJ) structures, with a shared spin–orbit shift and, unless the value is vertical, zero-point energy. A member may never have been made. Each ion has the lowest form that any start reached. Other isomers weren't searched for, and may lie lower. The check that follows covers only the members that are marked as within it. On 23 measured adiabatic ionisation energies of transition metals' compounds (small oxides, carbonyls, Cp compounds and three monofluorides), ωB97M-V is off by a mean of 0.22 eV (2.9%), which passes the limit of 5% that was set beforehand, as do its trends."], "members": [{"member": "Ta(NtBu)", "note": "The methods disagree on the spin of Ta(NtBu)⁺: the triplet is lower in PBE0-D3(BJ) and r²SCAN-D4, by up to 0.06 eV. The relaxed Ta(NtBu)⁺ is taken as the singlet in every method. In ωB97M-V, Ta(NtBu)⁺ is a mixture of spins (⟨S²⟩ is 0.63, against 0.00 for a pure singlet), and no energy is corrected for that.", "ωB97M-V": 6.89, "PBE0-D3(BJ)": 6.74, "r²SCAN-D4": 6.64, "B2GP-PLYP-D3(BJ)": 6.77, "CCSD(T)": 6.97}, {"member": "Ta(NtBu)H", "note": "The methods disagree on the spin of Ta(NtBu)H: the triplet is lower in PBE0-D3(BJ), by up to 0.04 eV. The relaxed Ta(NtBu)H is taken as the singlet in every method. In ωB97M-V, Ta(NtBu)H is a mixture of spins (⟨S²⟩ is 0.61, against 0.00 for a pure singlet), and no energy is corrected for that. Its own record has more doubts.", "ωB97M-V": 6.57, "PBE0-D3(BJ)": 6.48, "r²SCAN-D4": 6.53, "B2GP-PLYP-D3(BJ)": 6.38, "CCSD(T)": 6.54}, {"member": "Ta(NtBu)H2", "ωB97M-V": 6.99, "PBE0-D3(BJ)": 6.93, "r²SCAN-D4": 6.98, "B2GP-PLYP-D3(BJ)": 6.8, "CCSD(T)": 6.91}, {"member": "Ta(NtBu)H3", "note": "So this value isn't comparable with an intact ion's.", "ωB97M-V": 8.01, "PBE0-D3(BJ)": 7.98, "r²SCAN-D4": 8.05, "B2GP-PLYP-D3(BJ)": 8.26, "CCSD(T)": 8.28}], "agreement": {"margin": 0.05, "all methods": {"on_each_member's_sign": {"agree": 4, "disagree": 0}, "on_each_pair's_order": {"agree": 5, "disagree": 1}}, "PBE0-D3(BJ) against ωB97M-V": {"on_each_member's_sign": {"agree": 4, "disagree": 0}, "on_each_pair's_order": {"agree": 6, "disagree": 0}, "mean_difference": -0.0825, "mean_absolute_difference_as_percent_of_the_mean_size": 1.2, "mean_absolute_difference_in_changes_between_members_as_percent_of_their_mean_size": 8.8}, "r²SCAN-D4 against ωB97M-V": {"on_each_member's_sign": {"agree": 4, "disagree": 0}, "on_each_pair's_order": {"agree": 6, "disagree": 0}, "mean_difference": -0.065, "mean_absolute_difference_as_percent_of_the_mean_size": 1.2, "mean_absolute_difference_in_changes_between_members_as_percent_of_their_mean_size": 20.4}, "B2GP-PLYP-D3(BJ) against ωB97M-V": {"on_each_member's_sign": {"agree": 4, "disagree": 0}, "on_each_pair's_order": {"agree": 5, "disagree": 0, "too_close_to_tell": 1}, "mean_difference": -0.0625, "mean_absolute_difference_as_percent_of_the_mean_size": 2.6, "mean_absolute_difference_in_changes_between_members_as_percent_of_their_mean_size": 31.4}, "CCSD(T) against ωB97M-V": {"on_each_member's_sign": {"agree": 4, "disagree": 0}, "on_each_pair's_order": {"agree": 5, "disagree": 1}, "mean_difference": 0.06, "mean_absolute_difference_as_percent_of_the_mean_size": 1.6, "mean_absolute_difference_in_changes_between_members_as_percent_of_their_mean_size": 26.2}}}, {"quantity": "the adiabatic electron affinity, in eV", "methods_and_checks": ["Single points in PySCF, in a triple-zeta basis with diffuse functions (quadruple zeta for CCSD(T)), on ωB97X-D3(BJ) structures, with a shared spin–orbit shift and, unless the value is vertical, zero-point energy. A member may never have been made. Each ion has the lowest form that any start reached. Other isomers weren't searched for, and may lie lower. The check that follows covers only the members that are marked as within it. On 36 measured adiabatic electron affinities of transition metals' compounds (mostly oxides and carbonyls, with only two halides), ωB97M-V is off by a mean of 0.20 eV (9.8%), which passes the limit of 12% that was set beforehand, as do its trends."], "members": [{"member": "Ta(NtBu)", "note": "In the reference determinant of CCSD(T), Ta(NtBu)⁻ is a mixture of spins (⟨S²⟩ is 2.20, against 2.00 for a pure triplet), which makes CCSD(T) and B2GP-PLYP-D3(BJ) less sure.", "ωB97M-V": 0.41, "PBE0-D3(BJ)": 0.55, "r²SCAN-D4": 0.63, "B2GP-PLYP-D3(BJ)": 0.22, "CCSD(T)": 0.5}, {"member": "Ta(NtBu)H", "note": "The methods disagree on the spin of Ta(NtBu)H: the triplet is lower in PBE0-D3(BJ), by up to 0.04 eV. The relaxed Ta(NtBu)H is taken as the singlet in every method. In ωB97M-V, Ta(NtBu)H is a mixture of spins (⟨S²⟩ is 0.61, against 0.00 for a pure singlet), and no energy is corrected for that. Its own record has more doubts."}, {"member": "Ta(NtBu)H2", "note": "The methods disagree on the spin of Ta(NtBu)H2⁻: the singlet is lower in B2GP-PLYP-D3(BJ), by up to 0.03 eV. The relaxed Ta(NtBu)H2⁻ is taken as the triplet in every method.", "ωB97M-V": 0.88, "PBE0-D3(BJ)": 0.85, "B2GP-PLYP-D3(BJ)": 0.68}, {"member": "Ta(NtBu)H3", "ωB97M-V": 0.82, "PBE0-D3(BJ)": 0.73, "r²SCAN-D4": 0.73, "B2GP-PLYP-D3(BJ)": 0.6, "CCSD(T)": 0.76}]}, {"quantity": "the peak of the total cross section for ionisation by electrons, in Å²", "methods_and_checks": ["The binary-encounter-Bethe (BEB) model, on PySCF's Hartree–Fock orbitals with its threshold moved to DFT's ionisation energy, or on G₀W₀'s levels from ωB97X-D3(BJ). Both have core potentials beyond Ne. On 1 measured peak cross section of a transition metal's compound, BEB on Hartree–Fock's levels is off by 0.30 Å² (2.0%), but that is too few to judge."], "members": [{"member": "Ta(NtBu)", "BEB on Hartree–Fock's levels": 18.8, "BEB on G₀W₀'s levels": 21.1}, {"member": "Ta(NtBu)H", "note": "The methods disagree on the spin of Ta(NtBu)H: the triplet is lower in PBE0-D3(BJ), by up to 0.04 eV. The relaxed Ta(NtBu)H is taken as the singlet in every method. In ωB97M-V, Ta(NtBu)H is a mixture of spins (⟨S²⟩ is 0.61, against 0.00 for a pure singlet), and no energy is corrected for that. Its own record has more doubts.", "BEB on Hartree–Fock's levels": 19.1, "BEB on G₀W₀'s levels": 21.1}, {"member": "Ta(NtBu)H2", "BEB on Hartree–Fock's levels": 18.5, "BEB on G₀W₀'s levels": 20.8}, {"member": "Ta(NtBu)H3", "BEB on Hartree–Fock's levels": 18.5, "BEB on G₀W₀'s levels": 20.4}], "agreement": {"BEB on G₀W₀'s levels against BEB on Hartree–Fock's levels": {"on_each_member's_sign": {"agree": 4, "disagree": 0}, "on_each_pair's_order": {"agree": 4, "disagree": 0, "too_close_to_tell": 2}, "mean_difference": 2.12, "mean_absolute_difference_as_percent_of_the_mean_size": 11.3, "mean_absolute_difference_in_changes_between_members_as_percent_of_their_mean_size": 71.4}}}, {"quantity": "the mean static electronic polarisability, in Å³", "methods_and_checks": ["ωB97M-V without its VV10 term, in PySCF, with all electrons in x2c-TZVPPall and diffuse functions. The polarisability is the electronic part alone, from the dipole in small static fields. The check that follows covers only the members that are marked as within it. On 16 measured polarisabilities (of hydrides, halides, three metallocenes and OsO4), ωB97M-V is off by a mean of 0.31 Å³ (3.6%), which passes the limit of 6% that was set beforehand, as do its trends."], "members": [{"member": "Ta(NtBu)", "ωB97M-V": 20.7}, {"member": "Ta(NtBu)H", "note": "The methods disagree on the spin of Ta(NtBu)H: the triplet is lower in PBE0-D3(BJ), by up to 0.04 eV. The relaxed Ta(NtBu)H is taken as the singlet in every method. In ωB97M-V, Ta(NtBu)H is a mixture of spins (⟨S²⟩ is 0.61, against 0.00 for a pure singlet), and no energy is corrected for that. Its own record has more doubts.", "ωB97M-V": 19.6}, {"member": "Ta(NtBu)H2", "ωB97M-V": 16.9}, {"member": "Ta(NtBu)H3", "ωB97M-V": 15.7}]}]}